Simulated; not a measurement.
{"formula": "NaP", "space_group": "P2_12_12_1", "property": "point defect", "of": {"defect": "Si on P's site", "site": ["P", "4a", 0.1543, 0.1798, 0.1166]}, "method": {"name": "DD-RSH-CAM supercell at one k-point, with the atoms held where r²SCAN left them after a search in PBEsol, and corrected for its size", "program": "VASP 6.6.1, with our DFT code for the band gap and the permittivities, and pydefect 0.10.1 for the correction", "known_error": "Four deep acceptors' levels were 0.4 to 1.2 eV deeper than measured."}, "notes": ["VASP then ran DD-RSH-CAM on four of the defect's structures and on the perfect cell, with the atoms held. Those are the states that were stable in r²SCAN or might become so, and the hybrid hasn't tested any other charge. The valence-band top is the perfect cell's highest level, moved by r²SCAN's step from its k-point to the true top, and the gap of 1.8 eV is DD-RSH-CAM's by our DFT code. DD-RSH-CAM's share of exact exchange falls from 100% at short range to 14% at long range, which is the inverse of the crystal's electronic permittivity, and is half way between at 0.4 Å.", "Only the nearest neighbours are listed, so longer bonds may be left out.", "The remaining notes are on the crystal's structure and ground state.", "The gap in r²SCAN is typically 20 to 30% too narrow, by our tests."], "caution": "Some of these results are doubtful; see the notes after them.", "structure": {"cell": {"a": 5.605, "b": 6.02, "c": 10.084}, "sites": [["Na", "4a", 0.1149, 0.1125, 0.4185], ["Na", "4a", 0.1557, 0.3349, 0.7843], ["P", "4a", 0.1121, 0.5566, 0.5338], ["P", "4a", 0.1543, 0.1798, 0.1166]], "relaxed_in": "r²SCAN", "starting_structure": "a measured one from the Crystallography Open Database"}, "values": {"host_band_gap_eV": 1.8, "stable_charges": [1, 0, -1], "transition_levels": [{"charges": "+1/0", "above_valence_band_eV": 0.4, "below_conduction_band_eV": 1.4}, {"charges": "0/-1", "above_valence_band_eV": 0.8, "below_conduction_band_eV": 0.99}]}, "ground_state": {"method": "r²SCAN", "program": "our DFT code", "energy_above_hull_meV_per_atom": 0, "magnetic_order": "none"}, "notes_on_the_results": {"notes": ["Charges from +1 to −1 were calculated, in a supercell of 64 atoms whose images lie 11.7 Å apart. There, at one mean-value k-point, away from Γ, VASP relaxed ten defect structures with PBEsol, and then, with r²SCAN, the best at each charge that the defect held. A relaxation stops, often at its first step in the second functional, once it is predicted to gain under 4 meV more in the first or 8 meV in the second, and that gain is counted. One that runs out of steps may have up to 50 meV left. The size correction (after Kumagai and Oba) uses a static permittivity of 10.4 to 14.3 by axis. Of two sites it is on the one that is lowest at a charge of −1, by 0.10 eV in PBEsol. Its other charges were started only there, and on another site its levels may differ.", "As the Fermi level rises through the gap, the defect's charge goes from +1 to 0, then −1. (+1/0) lies 0.40 eV above the valence-band top and 1.40 eV below the conduction-band bottom. (0/−1) lies 0.80 eV above the valence-band top and 0.99 eV below the conduction-band bottom.", "Counting from the valence-band top, the study from r²SCAN's energies, in HSE06's gap of 1.6 eV, has (+1/0) at 0.16 eV; (0/−1) at 0.67 eV. That puts (+1/0) 1.39 eV and (0/−1) 0.88 eV below HSE06's conduction-band bottom.", "At a charge of −1, it has 2 P at 2.31 Å, where P had 2 P at 2.22 to 2.25 Å. At a charge of 0, with one unpaired electron and 53% of the atoms' spin on one Si, it has 2 P at 2.29 Å, where P had 2 P at 2.22 to 2.25 Å. At a charge of +1, it has 3 P at 2.24 to 2.55 Å, where P had 2 P at 2.22 to 2.25 Å, and lies 0.9 Å off the site.", "Another form of this crystal is 4 meV per atom lower, so this one may be unstable to a distortion that this supercell can't hold."]}, "run_times": {"this_property": ["Our DFT code, r²SCAN DFPT permittivity and Born charges with their ground state (16 atoms, 64 k-points, further k-points of its own for the field's response): 32 s on 16 vCPUs (AMD EPYC).", "Our DFT code, RPA@r²SCAN dielectric matrix at one q-point with its ground state (16 atoms, 2 k-points, 1,419 empty bands, 150 eV screening cutoff): 37 s on 16 vCPUs (AMD EPYC).", "Our DFT code, DD-RSH-CAM single point (16 atoms, 75 k-points): 3.0 min on 16 vCPUs (AMD EPYC).", "Our DFT code, r²SCAN single point (16 atoms, 36 k-points): 12 s on 4 vCPUs (AMD EPYC).", "Our DFT code, HSE06 single point (16 atoms, 75 k-points): 2.2 min on 16 vCPUs (AMD EPYC).", "Our DFT code, r²SCAN single point with band energies (16 atoms, 75 k-points, bands at 4 k-points): 16 s on 4 vCPUs (AMD EPYC).", "Our DFT code, r²SCAN DFPT Γ-point phonons, permittivity and Born charges with their ground state (16 atoms, 64 k-points, further k-points of its own for the field's response): 80 s on 16 vCPUs (AMD EPYC).", "pydefect, finite-size charge corrections, 18 runs: 2 to 5 s each on 4 vCPUs (AMD EPYC), summing to 51 s.", "Its runs, timed or not, include those on the perfect crystal, and the semilocal search for the defect's structures."]}}